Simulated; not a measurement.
{"molecule": "Ti(C5Me5)(OMe)", "what": "The cross section and rate for the ionisation of methoxo(pentamethylcyclopentadienyl)titanium by electrons, with its polarisability, in the gas", "formula": "C11H18OTi", "ligands": {"C5Me5": "pentamethylcyclopentadienyl", "OMe": "methoxo"}, "about": "Each species is calculated as one molecule in vacuum, in its lowest form found. Molecules are chosen to fill series, and some have never been made.", "series": ["The ions of Ti(OMe)X, in the gas", "The ions of Ti(C5Me5)(OMe)ₙ, in the gas"], "method": {"structure": "The lowest form found of the neutral, a triplet, from starts that the learned potential OrbMol-v2 proposed. It was relaxed in ωB97X-D3(BJ), in PySCF.", "cross_section": "The binary-encounter-Bethe (BEB) model of Kim and Rudd (Phys. Rev. A 50, 3954), a formula with no fitted constant, on the binding and kinetic energies of Hartree–Fock orbitals from PySCF 2.15.1. Those are in def2-TZVP. The level with the largest share (99%) of the orbital that ωB97X-D3(BJ)'s ion lacks is moved to ωB97M-V's vertical ionisation energy, as is any that lies above that, and the others keep Hartree–Fock's energies, which are often too deep. The rates depend strongly on those levels, so they're rougher than the peak. It's the total over all the ions that a collision gives, but leaves out excitation followed by autoionisation. Orbitals of like energies are listed together. Atoms beyond Ne have that basis uncontracted, and SBKJC core potentials, after Huo and Kim (Chem. Phys. Lett. 319, 576). Ionisation from those cores is left out.", "on_G₀W₀'s_levels": "The same sum, on ωB97X-D3(BJ)'s orbitals in that basis, with their binding energies from PySCF's G₀W₀ (density-fitted, by analytic continuation), and with no level moved. Each estimates a band of the photoelectron spectrum, without spin–orbit coupling, though beyond about 20 eV a real band often breaks up into satellites. Levels that DFT puts deeper than 40 eV only keep DFT's energies, and are marked so. A level's make-up is Löwdin's, in the free atoms' orbitals. Each spin has levels of its own, which only roughly stand for the ion's multiplets.", "dipole_and_polarisability": "ωB97M-V without its VV10 term, in PySCF, with all electrons in x2c-TZVPPall and diffuse functions. The polarisability is the electronic part alone, from the dipole in small static fields."}, "checks_against_measurements": ["On 1 measured peak cross section of a transition metal's compound, BEB on Hartree–Fock's levels is off by 0.30 Å² (2.0%), but that is too few to judge. BEB on G₀W₀'s levels is off by 9.7%.", "The rates, and the cross sections away from the peak, aren't checked.", "On 23 measured first photoelectron bands of transition metals' compounds (mostly closed shells), G₀W₀ is off by a mean of 0.25 eV (2.6%) and at most 0.7 eV, which passes the limit of 5% that was set beforehand. Their deeper levels aren't checked.", "On 16 measured polarisabilities (of hydrides, halides, three metallocenes and OsO4), ωB97M-V is off by a mean of 0.31 Å³ (3.6%), which passes the limit of 6% that was set beforehand, as do its trends. It had no case like this one, so this counts as unchecked."], "vertical_ionisation_energy_eV": {"ωB97M-V": 5.56, "PBE0-D3(BJ)": 5.53, "r²SCAN-D4": 5.57, "B2GP-PLYP-D3(BJ)": 5.5}, "Hartree–Fock_orbitals_[binding_eV,kinetic_eV,electrons]": [[7.4, 65.9, 1, "moved to the ionisation energy"], [8.2, 33.2, 4], [10.2, 99.1, 1], [11.0, 50.8, 4], [12.7, 29.5, 2], [12.8, 38.5, 4], [13.8, 38.8, 4], [14.2, 29.0, 2], [14.9, 27.1, 8], [15.6, 24.8, 4], [15.7, 52.1, 1], [15.8, 42.2, 2], [15.9, 31.6, 7], [16.7, 25.2, 2], [17.0, 32.4, 2], [18.9, 34.3, 4], [22.9, 40.3, 4], [23.7, 43.7, 2], [26.1, 35.6, 6], [28.3, 37.2, 4], [31.9, 38.5, 2], [34.5, 71.0, 2], [46.1, 64.6, 3], [49.7, 64.7, 3], [76.4, 36.8, 1], [79.4, 36.8, 1], [305.5, 435.9, 22], [557.7, 794.4, 2]], "BEB_cross_section_Å²": {"8 eV": 0.368, "10 eV": 1.41, "12 eV": 2.63, "15 eV": 5.09, "20 eV": 11.7, "30 eV": 21.6, "50 eV": 30.0, "70 eV": 31.9, "100 eV": 31.3, "200 eV": 25.0, "500 eV": 14.8, "1000 eV": 8.99}, "its_peak": {"eV": 76, "Å²": 32.0}, "BEB_rate_coefficient_for_Maxwellian_electrons_m³_per_s": {"kT = 2 eV": {"value": 1.8e-15, "with_the_methods'_highest_and_lowest_ionisation_energies": [1.8e-15, 1.8e-15]}, "kT = 3 eV": {"value": 9.3e-15, "with_the_methods'_highest_and_lowest_ionisation_energies": [9.3e-15, 9.4e-15]}, "kT = 5 eV": {"value": 4.8e-14, "with_the_methods'_highest_and_lowest_ionisation_energies": [4.8e-14, 4.8e-14]}, "kT = 10 eV": {"value": 2.2e-13, "with_the_methods'_highest_and_lowest_ionisation_energies": [2.2e-13, 2.3e-13]}}, "on_G₀W₀'s_levels": {"G₀W₀_levels_[binding_eV,kinetic_eV,electrons,make-up]": [[5.6, 64.3, 1, "61% Ti 3d, 33% Ti 4s"], [6.6, 96.1, 1, "92% Ti 3d"], [8.0, 36.7, 4, "77% C 2p"], [9.9, 53.6, 4, "64% O 2p"], [11.6, 30.8, 2, "72% C 2p, 23% H 1s"], [11.6, 39.1, 4, "82% C 2p"], [12.5, 39.9, 4, "86% C 2p"], [13.3, 29.7, 2, "60% C 2p, 38% H 1s"], [13.9, 27.7, 8, "61% C 2p, 35% H 1s"], [14.4, 45.4, 1, "37% C 2p, 36% O 2p"], [14.4, 53.6, 1, "48% O 2p, 27% C 2p"], [14.5, 25.7, 3, "64% C 2p, 31% H 1s"], [14.6, 32.1, 9, "57% C 2p, 25% H 1s"], [15.1, 26.3, 2, "76% C 2p"], [15.3, 32.2, 2, "72% C 2p"], [16.8, 34.2, 4, "70% C 2p"], [19.9, 41.5, 4, "41% C 2s, 34% C 2p"], [21.2, 45.8, 2, "35% C 2s, 32% H 1s"], [22.8, 36.5, 6, "48% C 2s, 28% H 1s"], [24.2, 37.9, 4, "59% C 2s, 22% C 2p"], [26.7, 39.3, 2, "69% C 2s, 21% C 2p"], [29.2, 70.9, 2, "63% O 2s"], [41.2, 64.1, 3, "98% Ti 3p", "DFT's"], [42.9, 64.4, 3, "98% Ti 3p", "DFT's"], [66.4, 36.5, 1, "97% Ti 3s", "DFT's"], [68.0, 36.6, 1, "97% Ti 3s", "DFT's"], [279.5, 435.5, 22, "99% C 1s", "DFT's"], [521.7, 793.8, 2, "100% O 1s", "DFT's"]], "BEB_cross_section_Å²": {"8 eV": 0.486, "10 eV": 1.77, "12 eV": 3.41, "15 eV": 7.01, "20 eV": 15.1, "30 eV": 26.3, "50 eV": 35.2, "70 eV": 37.0, "100 eV": 35.9, "200 eV": 28.4, "500 eV": 16.6, "1000 eV": 10.1}, "its_peak": {"eV": 72, "Å²": 37.0}, "BEB_rate_coefficient_for_Maxwellian_electrons_m³_per_s": {"kT = 2 eV": 2.3e-15, "kT = 3 eV": 1.2e-14, "kT = 5 eV": 6.1e-14, "kT = 10 eV": 2.8e-13}, "agreement": "Its first level, at 5.64 eV, is 1% above ωB97M-V's vertical ionisation energy. Its peak is 16% above that on Hartree–Fock's levels, and its rate at kT = 3 eV is 30% above theirs."}, "in_ωB97M-V": {"dipole_moment_D": 1.06, "mean_polarisability_Å³": 25.7}, "atoms_in_ωB97X-D3(BJ)_Å": "Ti 0.000 0.000 0.000; C -0.834 0.003 3.287; C -1.340 0.199 1.883; C -1.432 1.444 1.188; C -1.002 2.783 1.723; C -2.051 1.202 -0.071; C -2.368 2.241 -1.112; C -2.343 -0.189 -0.162; C -3.043 -0.875 -1.304; C -1.905 -0.813 1.045; C -2.097 -2.259 1.414; H -0.060 0.740 3.546; H -1.651 0.110 4.022; H -0.398 -0.998 3.426; H -0.129 2.695 2.387; H -1.811 3.255 2.307; H -0.734 3.477 0.913; H -3.372 2.670 -0.950; H -1.649 3.073 -1.088; H -2.353 1.817 -2.127; H -2.700 -1.913 -1.426; H -4.134 -0.908 -1.137; H -2.872 -0.354 -2.257; H -3.059 -2.412 1.934; H -1.302 -2.617 2.086; H -2.098 -2.909 0.526; C 2.936 -0.652 -1.173; O 1.667 -0.361 -0.680; H 2.876 -1.145 -2.161; H 3.483 -1.329 -0.490; H 3.539 0.268 -1.290", "run_times": ["ωB97X-D3(BJ) relaxations of a neutral species, with its vibrations, and its single points in four functionals and with spin–orbit coupling, and its ions at that structure, its Hartree–Fock orbitals and its dipole in small fields, in PySCF (31 atoms): 6,320 s on 16 vCPUs (AMD EPYC).", "ωB97X-D3(BJ) single points of a neutral and its cation, with the neutral's Hartree–Fock orbitals and G0W0 levels, in PySCF (31 atoms): 1,469 s on 16 vCPUs (AMD EPYC)."]}